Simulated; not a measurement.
{"formula": "GdDyS2Br2", "space_group": "Pmm2", "property": "magnetic ground state among collinear orders", "method": {"name": "r²SCAN+rVV10", "program": "our DFT code", "known_error": "On compounds whose moments are Gd's in our tests, it told rightly whether a magnet has a net moment or is an antiferromagnet in 74 of 88, and gave a net moment to 14 of the 68 antiferromagnets. Its competing phases and elements may have used any of our builds. Put on one zero, their energies agreed within 0.13 meV per atom in nine of ten, but about one magnetic run in fifty ended in another state."}, "notes": ["The moments are spins alone, and a site's is that within a sphere whose radius is about 0.4 of its atom's shortest bond.", "Dy is calculated as trivalent, with its 4f electrons held in the core, so their moment and levels are left out. Its PAW file is pslibrary's, regenerated with an added f projector that was set by agreement with VASP.", "The gap in r²SCAN+rVV10 is usually too narrow, but the 4f levels that are left out, above all Pr's and Tb's, can really lie inside a wide gap, and make the real one narrower still."], "caution": "Some of these results are doubtful; see the notes after them.", "structure": {"cell": {"a": 4.09, "b": 5.373, "c": 7.996}, "sites": [["Gd", "1a", 0, 0, 0], ["Dy", "1d", 0.5, 0.5, 0.2874], ["S", "1b", 0, 0.5, 0.0597], ["S", "1c", 0.5, 0, 0.2332], ["Br", "1b", 0, 0.5, 0.528], ["Br", "1c", 0.5, 0, 0.7546]], "relaxed_in": "r²SCAN+rVV10", "starting_structure": "a calculated one from the Open Quantum Materials Database"}, "values": {"magnetic_order_without_the_4f_moments_of_Dy": "antiferromagnetic", "kind_of_order_is_decided_in_this_method": true, "net_moment_without_the_4f_moments_of_Dy_μB_per_formula_unit": 0.0, "site_moments_without_the_4f_moments_of_Dy_μB": {"Gd": [6.96, -6.96]}, "list_of_orders": [{"order": "the ground state's order (spins opposed in all of the Gd–Gd pairs at 4.09 Å, all at 5.37 Å and all at 8.00 Å)", "energy_meV_per_magnetic_atom": -2.5}, {"order": "spins opposed in all of the Gd–Gd pairs at 4.09 Å, all at 5.37 Å and none at 8.00 Å", "energy_meV_per_magnetic_atom": -2.5}, {"order": "spins opposed in none of the Gd–Gd pairs at 4.09 Å, all at 5.37 Å and none at 8.00 Å", "energy_meV_per_magnetic_atom": -1.5}, {"order": "spins opposed in none of the Gd–Gd pairs at 4.09 Å, all at 5.37 Å and all at 8.00 Å", "energy_meV_per_magnetic_atom": -1.5}, {"order": "parallel spins", "energy_meV_per_magnetic_atom": 0}]}, "ground_state": {"method": "r²SCAN+rVV10", "program": "our DFT code", "energy_above_hull_meV_per_atom": 16}, "notes_on_the_results": {"notes": ["By their coarse meshes of k-points, the list's energies can be several meV off.", "The crystal's relaxation moved far from the starting structure.", "Spins are opposed in all of the Gd–Gd pairs at 4.09 Å and in all at 5.37 Å. The spins form alternating (111) layers, 3.0 Å apart. The pairs that S bridges at over 140° are Gd–S–Gd at 5.37 Å (160°), all opposed.", "This is the lowest state found from 12 collinear starts. The list's distances and energies, per Gd, are from rougher runs with fewer k-points, on the structure relaxed from parallel spins. With the full k-points, and relaxed only where that promised a gain, this state lies 2.5 meV per Gd below parallel spins. Relaxing this order promised next to no gain, so its structure is the one to which the parallel start relaxed. The list leaves out further states, from −1.1 up."]}}